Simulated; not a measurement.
{"formula": "FeTcF6", "space_group": "P-1", "property": "orbital make-up of the electronic states", "method": {"name": "r²SCAN+U (U = 2.5 eV on Fe), with Löwdin's projections of the states", "program": "our DFT code", "known_error": "In our tests on eleven compounds of Cr to Ni, VASP's U, which acts on other orbitals than our DFT code's, gave the d states 1 to 9 points more of the valence edge, in one made the lowest empty state another band's, and moved the d states' centre up by up to 0.4 eV and the anion's p down by up to 0.6 in the five where those were compared, while another choice of orbitals often changes a share by 10 to 60% of itself."}, "notes": ["Our DFT code projects the states on free atoms' orbitals, made orthogonal by Löwdin's method, and our own script averages over energy, so counts and shares are approximate.", "A shell's centre is the mean energy of the middle 80% of its filled states, over all its element's atoms, and its marks are the means around their 10% and 90% points. Its count includes its share of the bonds, so a formally empty shell has one too.", "What a shell has below the lowest energy that is counted, as in the 2s bands of N, O and F, is left out, so its count can be short.", "Energies are from the valence-band top, and states are counted down to −12 eV. A shell may have gaps between its marks, so its centre is a mean and needn't be a level. Weight in a distant band can pull a mark far out, and the centre too.", "The U lowers the filled states of the shell that it acts on and raises the empty ones, so these figures depend on its size.", "The shares of the highest filled and the lowest empty state are means over any states that are degenerate with them. Those within 0.3 eV can differ, since a flatter band nearby can outweigh that state.", "The rest of the states lies in shells that aren't named, such as most elements' outer s, or in no orbital, as between the atoms. Most metals' empty p shells aren't projected on, so their neighbours' counts and shares take in part of that weight.", "The remaining notes are on the crystal's structure and ground state.", "r²SCAN+U can choose the wrong magnetic order, or give one to a crystal that really has none.", "With a U, an order of the d orbitals can distort a crystal far more than it really does."], "caution": "The crystal's structure or ground state is in some doubt; see the notes after the results.", "values": {"filled_shells": {"Fe 3d": {"electrons_per_atom": 6.1, "centre_eV": -3.36, "lower_mark_eV": -6.7, "upper_mark_eV": -0.4}, "Tc 4d": {"electrons_per_atom": 4.5, "centre_eV": -4.38, "lower_mark_eV": -7.9, "upper_mark_eV": -1.3}, "F 2p": {"electrons_per_atom": 5.6, "centre_eV": -5.49, "lower_mark_eV": -7.5, "upper_mark_eV": -3.8}}, "shares_within_0.3_eV_of_the_valence_band_top_percent": {"Fe 3d": 90, "F 2p": 7, "Tc 4d": 3, "the rest": 1}, "shares_within_0.3_eV_of_the_conduction_band_bottom_percent": {"Tc 4d": 82, "F 2p": 17, "the rest": 1}, "shares_of_the_highest_filled_state_percent": {"Fe 3d": 90, "F 2p": 8, "Tc 4d": 2}, "shares_of_the_lowest_empty_state_percent": {"Tc 4d": 83, "F 2p": 15, "the rest": 2}, "other_spins_edge_below_the_valence_band_top_eV": 1.95, "other_spins_edge_above_the_conduction_band_bottom_eV": 0.91, "top_and_bottom_have_opposite_spins": true}, "structure": {"cell": {"a": 5.028, "b": 5.075, "c": 5.522, "alpha": 63.56, "beta": 63.07, "gamma": 60.92}, "sites": [["Fe", "1a", 0, 0, 0], ["Tc", "1h", 0.5, 0.5, 0.5], ["F", "2i", 0.1212, 0.392, 0.7459], ["F", "2i", 0.2533, 0.8706, 0.2648], ["F", "2i", 0.4009, 0.7428, 0.7389]], "relaxed_in": "r²SCAN+U (U = 2.5 eV on Fe)", "starting_structure": "a calculated one, made by putting other elements into a structure from the Materials Project or the Crystallography Open Database and relaxing it with the learned potential PET-OMat"}, "ground_state": {"method": "r²SCAN+U", "program": "our DFT code", "energy_above_hull_meV_per_atom": 0, "magnetic_order": "ferrimagnetic"}, "notes_on_the_results": {"notes": ["The remaining notes are on the crystal's structure and ground state.", "The crystal's relaxation began in space group R-3 with 8 atoms in the primitive cell, and didn't keep that symmetry.", "The electrons with a U may settle in several states, and this is the lowest that a search found in this cell.", "The crystal has moments on Tc, which has no U, and in our tests on such compounds the gap in r²SCAN+U was typically a third of HSE06's."]}, "run_times": {"this_property": ["Our DFT code, r²SCAN+U single point with density of states (8 atoms, 6×6×6 k-mesh, 2,028-point k-mesh for the density of states, spin-polarised): 65 s on 16 vCPUs (Intel Xeon)."]}}